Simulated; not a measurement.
{"material": "amorphous Ni₇₀B₃₀", "nominal_atomic_percent": {"B": 30.0, "Ni": 70.0}, "how_its_cells_were_made": "The learned potential PET-MAD-S 1.6 cooled 6 melts of about 100 atoms (starting temperature 2300 to 2500 K) at 62 to 69 K/ps, with its pressure corrected to DFT's, to 45% of their starting temperature, and then to 300 K in a few ps. VASP, in r²SCAN at one k-point, without spin, then relaxed each glass's atoms and volume at 0 K. So fast a quench leaves more disorder than a real glass has, and the composition may really crystallise or unmix.", "cell": "Number 3 of 6. One cell's values scatter about the glass's.", "atoms_in_the_cell": {"B": 30, "Ni": 70}, "structure": {"method": "A learned potential's quench, relaxed in r²SCAN by VASP.", "cubic_cell_side_angstrom": 9.698, "positions_angstrom": {"B": [[2.51, 4.86, 4.61], [6.91, 6.0, 7.08], [4.06, 1.46, 6.51], [5.27, 0.11, 4.03], [7.15, 9.29, 7.69], [2.92, 5.9, 8.42], [2.26, 9.65, 8.5], [9.41, 1.11, 0.0], [5.48, 5.3, 0.37], [6.53, 6.12, 3.23], [0.37, 1.73, 6.45], [6.19, 1.34, 0.3], [5.1, 6.2, 6.18], [5.26, 3.53, 4.26], [2.63, 1.88, 3.57], [2.75, 2.87, 9.06], [6.52, 2.83, 7.36], [7.24, 1.23, 6.6], [8.54, 4.81, 0.11], [4.89, 2.25, 1.31], [0.96, 5.35, 2.1], [8.38, 1.82, 2.5], [8.8, 8.25, 1.72], [3.18, 7.27, 1.57], [0.33, 7.85, 7.14], [4.85, 8.23, 1.31], [1.76, 8.78, 4.2], [0.03, 4.5, 7.34], [9.07, 4.12, 4.52], [7.98, 8.44, 4.6]], "Ni": [[6.25, 8.2, 3.41], [1.68, 7.77, 8.53], [5.71, 1.97, 5.46], [9.08, 4.15, 2.48], [8.66, 5.4, 5.95], [2.94, 2.53, 1.61], [4.74, 5.46, 4.29], [7.77, 4.3, 8.02], [9.43, 9.4, 3.25], [1.02, 3.92, 0.66], [4.64, 7.99, 5.26], [1.3, 1.03, 4.85], [6.96, 7.66, 1.28], [2.13, 0.28, 2.6], [0.6, 9.06, 0.74], [3.87, 9.39, 7.49], [3.1, 9.04, 0.57], [5.83, 9.08, 9.4], [9.46, 6.14, 8.4], [2.24, 1.67, 7.28], [7.08, 6.27, 9.13], [3.43, 4.97, 6.31], [4.6, 1.89, 3.31], [1.9, 4.31, 8.08], [5.94, 3.31, 9.44], [4.28, 7.01, 9.48], [5.64, 1.08, 7.75], [0.48, 1.78, 1.92], [0.66, 5.59, 4.09], [6.77, 6.69, 5.15], [2.85, 5.5, 2.66], [1.65, 1.39, 9.67], [9.19, 2.24, 4.14], [3.79, 8.37, 3.09], [0.32, 0.14, 7.92], [8.31, 2.86, 6.2], [5.01, 6.38, 2.0], [1.31, 7.54, 2.59], [8.35, 8.44, 9.12], [7.78, 1.32, 8.58], [3.53, 7.13, 7.11], [4.23, 3.1, 7.59], [1.93, 6.22, 0.5], [1.92, 8.8, 6.27], [2.62, 6.94, 4.72], [0.15, 7.76, 5.05], [5.46, 0.27, 1.89], [3.54, 0.42, 4.92], [6.08, 4.33, 6.09], [0.11, 2.67, 8.18], [7.06, 5.06, 1.53], [4.9, 4.06, 2.25], [8.41, 2.9, 0.56], [6.67, 2.54, 2.11], [3.38, 2.94, 5.11], [7.23, 0.73, 3.77], [5.82, 7.71, 7.46], [7.9, 0.4, 1.23], [1.58, 3.53, 3.35], [5.13, 5.33, 8.07], [0.99, 3.63, 5.79], [9.25, 6.37, 1.08], [7.12, 4.33, 3.91], [6.49, 9.29, 5.73], [1.28, 6.14, 6.57], [8.14, 7.75, 6.82], [4.07, 1.39, 9.46], [3.62, 4.48, 0.17], [8.79, 0.33, 5.75], [8.38, 6.93, 3.25]]}}, "density": {"method": "The volume that VASP's r²SCAN gave after the learned potential's quench.", "known_error": "Against 31 measured amorphous metals it was 3% high on average, and its root-mean-square error in a change was 9%.", "g_per_cm3": 8.07}, "resistivity": {"method": "Calculated by the Kubo–Greenwood formula, in r²SCAN without spin, by our plane-wave PAW DFT code, at 500 eV on a shifted 3×3×3 mesh. The formula's delta function is broadened to a half-width of 0.1 eV at 1/e of its height. The conductivity is averaged over the axes. The structure is VASP's relaxed one, with no thermal motion, so the temperature enters only by the Fermi function. Spin–orbit coupling, localisation beyond the cell, and a real sample's impurities, voids and surfaces are left out.", "known_error": "It narrowly missed our bar on 93 measured amorphous metals with under 40% of Mn, Fe and Co. It was about 10% low on average, and the root-mean-square error of the logarithm was 26% (32% among films), against 53% for one constant. By a split made afterwards, the 71 that are based on transition metals give 21% against 28%, with 83% of clearly different pairs in the right order, where our bar is 85%. All ten that measure over 300 µΩ cm came out at 0.4 to 0.7 of that. Only one of the 93 held nitrogen, and none was a boride or phosphide of an early transition metal.", "cautions": ["Some of these results are doubtful; see the notes after them."], "at_300_k_microohm_cm": 102.0, "at_other_broadenings_microohm_cm": {"0.05 eV": 103.0, "0.2 eV": 109.0, "0.4 eV": 126.0}, "notes_on_the_results": {"cautions": ["In this cell, the program found no broadening at which the conductivity is level at 300 K.", "Among the checked alloys that were calculated at 100 to 200 µΩ cm, one constant did as well as this method (22%), so a small difference from another such alloy may not be real."]}}, "density_of_states": {"method": "Our sums over the same levels, in r²SCAN without spin, by our plane-wave PAW DFT code, each broadened by exp(−x²/s²) with s = 0.15 eV, and counting both spins.", "known_error": "It wasn't checked against measurements. A measured Sommerfeld coefficient is larger than the bare one, by the electrons' coupling to vibrations and spins.", "at_the_fermi_level_per_ev_and_atom": 0.53}, "run_times": ["r²SCAN ground state and Kubo–Greenwood sums in our DFT code (100 atoms): 137 s on 16 vCPUs (AMD EPYC)."]}